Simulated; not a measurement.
{"formula": "GaSiAsSe", "space_group": "P3m1", "property": "relaxed structure and formation energy", "method": {"name": "r²SCAN+rVV10", "program": "dft", "known_error": "On layered crystals in our tests, it missed measured formation enthalpies by 0.08 eV per atom and volumes by 1.9% on average. Its competing phases and elements may have used any of our builds. Put on one zero, their energies agreed within 0.13 meV per atom in nine of ten, but about one magnetic run in fifty ended in another state."}, "notes": ["A learned potential took the relaxation's first steps, and DFT finished it. No distortion of lower symmetry was looked for, except any that an order of spins or orbitals brings, so the crystal may be unstable against one.", "The hull is built from a list of measured and predicted phases of these elements, in the same method. Most of those were relaxed by a learned potential and then loosely by DFT, which in a few left the potential's cell as it was.", "Our list of phases has no other structure of this formula, so none was compared."], "caution": "Some of these results are doubtful; see the notes after them.", "values": {"formation_energy_eV_per_atom": -0.37, "energy_above_hull_meV_per_atom": 39, "cohesive_energy_eV_per_atom": 3.77, "band_gap_eV": 1.04, "gap_is_direct": false, "least_direct_gap_eV": 1.45, "density_g_per_cm3": 4.39, "volume_Å3_per_atom": 23.79, "magnetic_order": "none", "dimensions_of_bonding": 2, "is_polar": true, "nearest_neighbours_Å": {"Ga–Si": 2.38, "Si–As": 2.4, "Ga–Se": 2.44}, "neighbours": {"Ga": "1 Si at 2.38 Å and 3 Se at 2.44 Å [GaSiSe₃ tetrahedron, angles 99 to 118°]", "Si": "1 Ga at 2.38 Å and 3 As at 2.40 Å [SiAs₃, with angles of 102°]", "As": "3 Si at 2.40 Å", "Se": "3 Ga at 2.44 Å"}, "shortest_distances_of_other_pairs_Å": {"Ga–Ga": 3.72, "Si–Si": 3.72}, "lowest_mixture_of_other_formulas": [{"formula": "GaAs", "space_group": "F-43m", "share_of_atoms": 0.5, "formation_energy_eV_per_atom": -0.441, "structure_is_from": "the Materials Project"}, {"formula": "SiSe2", "space_group": "P2_1/c", "share_of_atoms": 0.375, "formation_energy_eV_per_atom": -0.504, "structure_is_by_analogy": true}, {"formula": "Si", "share_of_atoms": 0.125}], "energy_above_that_mixture_meV_per_atom": 39}, "structure": {"cell": {"a": 3.72, "c": 7.941}, "sites": [["Ga", "1a", 0, 0, 0], ["Si", "1a", 0, 0, 0.2999], ["As", "1b", "1/3", "2/3", 0.4336], ["Se", "1c", "2/3", "1/3", 0.8538]], "relaxed_in": "r²SCAN+rVV10", "before_relaxation": {"source": "a calculated one from the Alexandria database", "space_group": "P3m1", "cell": {"a": 3.762, "c": 8.753}, "sites": [["Ga", "1a", 0, 0, 0], ["Si", "1a", 0, 0, 0.2749], ["As", "1b", "1/3", "2/3", 0.3987], ["Se", "1c", "2/3", "1/3", 0.8645]]}}, "notes_on_the_results": {"notes": ["Through its 3 Se, Ga shares corners with 6 Ga (Ga–Se–Ga 99°). Through its 3 As, Si shares corners with 6 Si (Si–As–Si 102°).", "The strongest bonds, judged by their lengths, form layers, and the shortest contact between those is As–Se at 3.97 Å.", "The formation energy is relative to α-Ga, diamond Si, grey As and trigonal Se.", "The SiSe₂ in the mixture lies 15 meV per atom below a measured form, which is in space group Ibam (COD 2107125).", "No moments survive from a start with parallel spins.", "The band gap is indirect, from A to L. The least direct gap lies at A.", "At its size, the gap in r²SCAN+rVV10 is typically 20 to 40% too narrow, by our tests, and can be under half the real one."]}, "run_times": {"relaxation_and_ground_state": ["The learned potential PET-MAD, first guess at the structure, which DFT may not use (4 atoms): 18 s on 4 vCPUs (AMD EPYC).", "r²SCAN+rVV10 single point (4 atoms, 108 k-points, spin-polarised): 14 s on 4 vCPUs (AMD EPYC).", "r²SCAN+rVV10 relaxation, 2 runs (4 atoms): 15 s (108 k-points, 8 steps) and 24 s (500 k-points, 7 steps) on 4 vCPUs (AMD EPYC).", "r²SCAN+rVV10 single point with band energies, 2 runs (4 atoms, 108 k-points): 7 s (bands at 19 k-points) and 9 s (bands at 70 k-points) on 4 vCPUs (AMD EPYC).", "Together these used 5.8 vCPU-minutes."]}}